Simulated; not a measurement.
{"formula": "In(OH)3", "space_group": "R-3", "property": "relaxed structure and ground state", "method": {"name": "r²SCAN", "program": "ABINIT 10.8.3", "in_general": "The crystal is relaxed with density functional theory in ABINIT, a plane-wave PAW code, using r²SCAN, a meta-GGA functional, with spin. DFT starts from a learned potential's guess (PET-MAD or PET-OMat) where that lies near the starting structure, and from the starting structure too where the guess goes far. A few collinear magnetic orders are tried wherever a moment survives, and the relaxation keeps the starting symmetry unless such an order lowers it. All this is at 0 K, for perfectly ordered crystals, without zero-point energy, spin–orbit coupling, a Hubbard U or long-range dispersion forces. ABINIT's PAW files are the JTH set, which was made with PBE.", "caveats": ["With this program's PAW files, the formation energies of some oxides, nitrides and fluorides lay 0.04 to 0.07 eV per atom from another program's in tests.", "The real crystal is cubic, with each H in one of two places at random. This is an ordered model of it."]}, "values": {"volume_Å3_per_atom": 9.05, "density_g_per_cm3": 4.34, "formation_energy_eV_per_atom": -1.364, "band_gap_eV": 3.54, "least_direct_gap_eV": 3.65, "magnetic_order": "none"}, "structure": {"cell": {"a": 11.317, "c": 6.858}, "sites": [["In", "3a", 0, 0, 0], ["In", "9e", 0.5, 0, 0], ["O", "18f", 0.0073, 0.1627, 0.1765], ["O", "18f", 0.0529, 0.2735, 0.6036], ["H", "18f", 0.0237, 0.5991, 0.6498], ["H", "18f", 0.0737, 0.8812, 0.7373]], "relaxed_in": "r²SCAN", "starting_structure": "a calculated one from the Materials Project", "before_relaxation": {"space_group": "R-3", "cell": {"a": 11.299, "c": 6.842}, "sites": [["In", "3a", 0, 0, 0], ["In", "9e", 0.5, 0, 0], ["O", "18f", 0.0059, 0.1628, 0.1761], ["O", "18f", 0.0541, 0.2744, 0.6059], ["H", "18f", 0.0256, 0.6002, 0.6485], ["H", "18f", 0.0758, 0.8808, 0.7379]]}}, "notes_on_the_results": {"notes": ["Relaxed In(OH)₃: space group R-3, 28 atoms in the primitive cell, 9.05 Å³ per atom, 4.34 g/cm³", "Neighbours: In1 has 6 O at 2.17 Å [InO₆ octahedron]. In2 has 6 O (4 at 2.16 and 2 at 2.20 Å) [InO₆ octahedron, angles 86 to 94°]. O1 has 1 H at 0.99 Å and 2 In at 2.16 and 2.17 Å (In–O–In 134°). O2 has 1 H at 0.99 Å and 2 In at 2.16 and 2.20 Å (In–O–In 132°). H1 has 1 O at 0.99 Å, and faces 1 O at 1.87 Å (O–H···O 176°). H2 has 1 O at 0.99 Å, and faces 1 O at 1.71 Å (O–H···O 173°). The shortest In–In distance is 3.99 Å.", "Formation energy: −1.364 eV per atom, from fcc In (space group Fm-3m), O₂ molecules and H₂ molecules.", "Magnetism: no moments survive from a start with parallel spins.", "Band gap (r²SCAN): 3.54 eV, indirect, from the zone-boundary point k = (0, 1, 0.5) to Γ. The least direct gap is 3.65 eV, at Γ. Here k is in the reciprocal axes of the conventional cell."]}, "run_times": {"this_calculation": ["The learned potential PET-MAD, first guess at the structure, which DFT may not use (28 atoms): 15 s on 4 vCPUs (AMD EPYC).", "ABINIT, r²SCAN single point, 2 runs (28 atoms): 10 min (3×3×3 k-mesh, spin-polarised, light settings) and 18 min (5×5×5 k-mesh) on 16 vCPUs (Intel Xeon).", "The learned potential PET-OMat, finite-difference Hessian to precondition DFT's relaxation (28 atoms): 11 s on 4 vCPUs (Intel Xeon).", "ABINIT, r²SCAN relaxation (28 atoms, 3×3×3 k-mesh, 2 steps): 13 min on 16 vCPUs (Intel Xeon).", "ABINIT, r²SCAN single point with band energies (28 atoms, 32 k-points, bands at 47 k-points): 6.8 min on 16 vCPUs (AMD EPYC).", "Together these used 13 vCPU-hours."]}}